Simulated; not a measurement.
{"formula": "Sr(N3)2", "space_group": "Fddd", "property": "the electronic and static permittivities, Born charges and optical vibrations at Γ", "method": {"name": "the dielectric response, starting from the crystal as relaxed in BLYP", "program": "our DFT code", "run_in": "BLYP", "as_run": ["Our DFT code calculated the response to a field and the vibrations at Γ by perturbation theory in BLYP, for the relaxed crystal."], "by_quantity": ["birefringence: BLYP, of the electrons alone, at long wavelengths; in size", "refractive index: BLYP, of the electrons alone, at long wavelengths"], "in_general": "Perturbation theory gives the electronic permittivity and, except in most magnets, the Born charges. Where it can't take the ground state's functional, another stands in. Harmonic vibrations give the ions' part. Against measurements, r²SCAN's electronic permittivity was typically 5% off (HSE06's 2%), at worst 31% high or 66% low, and the top frequency 3%. Across 120 crystals, r²SCAN's static permittivity was typically 4% off below 20, and 21% above. Our DFT code gives the electrons' response and force constants. A repeat uses VASP. Our own scripts take slopes where runs give only forces or Berry phases, impose symmetry and sum rules, find the modes, and apply Gonze and Lee's formulas."}, "notes": ["Our DFT code calculated the response to a field and the vibrations at Γ by perturbation theory in BLYP, for the relaxed crystal."], "structure": {"origin_choice": 2, "cell": {"a": 6.225, "b": 11.733, "c": 12.386}, "sites": [["Sr", "8a", 0.125, 0.125, 0.125], ["N", "16g", 0.125, 0.125, 0.4985], ["N", "32h", 0.0247, 0.313, 1.0006]], "relaxed_in": "BLYP", "starting_structure": "a measured one from the Crystallography Open Database"}, "values": {"electronic_permittivity": 2.8, "static_permittivity": 7.0, "refractive_index": 1.673, "birefringence": 0.379, "lowest_optical_vibration_at_Γ_in_cm⁻¹": 71, "highest_vibration_at_Γ_without_the_longitudinal_shift_in_cm⁻¹": 2085, "highest_vibration_at_Γ_with_the_longitudinal_shift_in_cm⁻¹": 2149}, "notes_on_the_results": {"notes": ["Electronic permittivity ε∞, with the ions held: 3.43 along a, 2.80 along b and 2.17 along c, with a mean of 2.80. Well below the gap and above the vibrations, the mean gives a refractive index of 1.673, and the birefringence is 0.379.", "Born charges in e, as means over directions: Sr +2.77 (principal values +2.30, +2.75 and +3.26), N1 +1.14 (principal values −0.08, −0.02 and +3.52), N2 −1.26 (principal values −2.65, −0.73 and −0.40).", "Static permittivity, with the ions free and the cell held: 8.86 along a, 6.94 along b and 5.27 along c, with a mean of 7.02. Of the 4.22 that the ions add to the mean, 1.71 comes from the vibration at 155 cm⁻¹ (kinetic energy 53% N and 47% Sr), 1.18 from that at 139 cm⁻¹ (59% N and 41% Sr) and 0.97 from that at 128 cm⁻¹ (52% N and 48% Sr). The polar vibrations' mean frequency, weighted by what each adds and taken over inverse squares, is 146 cm⁻¹.", "Optical vibrations at Γ, without the longitudinal shift, run from 71 to 2085 cm⁻¹, and number 39. The lowest one's kinetic energy is 100% N, and the highest one's 100% N. With the field that a long polar wave brings, the highest frequency in any direction is 2149 cm⁻¹."]}, "run_times": {"this_calculation": ["Our DFT code, BLYP DFPT Γ-point phonons, permittivity and Born charges with their ground state (14 atoms, 45 k-points, 45-point k-mesh for the density and further k-points of its own for the field's response): 10 s on 16 vCPUs (AMD EPYC)."]}}